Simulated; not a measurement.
{"formula": "YPt2Zn4", "space_group": "P4_2/mnm", "property": "electric field gradients and quadrupole couplings", "method": {"name": "r²SCAN", "program": "dft", "known_error": "These runs use's own PAW data, which differ from the ground state's."}, "notes": ["The gradients are for atoms at rest. Vzz is the tensor's principal value of largest size. A coupling is the size of eQVzz/h, for the isotope's tabulated quadrupole moment Q (Stone, IAEA, INDC(NDS)-0833, 2021).", "Spin–orbit coupling is left out, which can move the gradients at and beside Pt. In our tests it moved some heavy elements' by next to nothing, and Bi's in Bi₂Se₃ by over half.", "We haven't compared a gradient at Pt with measurement, so the known error doesn't cover it."], "caution": "Some of these results are doubtful; see the notes after them.", "values": {"sites": {"Y": {"Vzz_1e21_V_per_m2": -4.14, "asymmetry": 0.27}, "Pt": {"Vzz_1e21_V_per_m2": 30.1, "asymmetry": 0.02, "Vzz_axis": "at right angles to c"}, "Zn": {"Vzz_1e21_V_per_m2": 6.28, "asymmetry": 0.29, "isotope": "67Zn", "quadrupole_coupling_size_MHz": 18.5, "highest_NQR_line_MHz": 5.47}}}, "structure": {"cell": {"a": 7.424, "c": 4.248}, "sites": [["Y", "2a", 0, 0, 0], ["Pt", "4f", 0.2848, 0.2848, 0], ["Zn", "8i", 0.1454, 0.5992, 0]], "relaxed_in": "r²SCAN", "starting_structure": "a calculated one from the Alexandria database"}, "ground_state": {"method": "r²SCAN", "program": "dft", "energy_above_hull_meV_per_atom": 0, "magnetic_order": "none"}, "notes_on_the_results": {"notes": ["Among the atoms of Pt, Vzz lies along 2 different directions.", "By Löwdin's projections in the DFT code, Pt's d orbitals hold 9.31 electrons, and dxy + dx²−y² − (dxz + dyz)/2 − dz² is −0.01, with z along the axis of Vzz. These counts move charge from anions to cations, so they compare only between sites with like neighbours, and to about 0.03 electron. A positive imbalance makes Vzz more positive, but uneven p orbitals, which aren't counted, often outweigh it.", "The gradient at Pt is what is left of large parts that cancel.", "At Y and Zn, a coarser mesh of k-points may change the gradient by up to a quarter, or by 0.04 × 10²¹ V/m² where it is small."]}, "run_times": {"this_property": ["r²SCAN single point with electric field gradients (14 atoms, 784 k-points): 84 s on 4 vCPUs (Intel Xeon).", "r²SCAN single point with electric field gradients on a coarser k-mesh as a check (14 atoms, 384 k-points): 16 s on 4 vCPUs (Intel Xeon).", "r²SCAN single point (14 atoms, 384 k-points): 44 s on 4 vCPUs (AMD EPYC).", "Together these used 9.6 vCPU-minutes."]}}